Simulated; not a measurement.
{"formula": "KI", "space_group": "Pm-3m", "property": "orbital make-up of the electronic states", "method": {"name": "r²SCAN+rVV10, with Löwdin's projections of the states", "program": "our DFT code", "known_error": "In our tests on 61 crystals, our DFT code and VASP agreed within 0.05 eV on a centre and 1 point on a share nine times in ten, but another choice of orbitals often changes a share by 10 to 60% of itself, and typically moves a centre by 0.1 eV, or by 0.3 for an early metal's d and 0.7 for a metal's p."}, "notes": ["Our DFT code projects the states on free atoms' orbitals, made orthogonal by Löwdin's method, and our own script averages over energy, so counts and shares are approximate.", "A shell's centre is the mean energy of the middle 80% of its filled states, over all its element's atoms, and its marks are the means around their 10% and 90% points. Its count includes its share of the bonds, so a formally empty shell has one too.", "Energies are from the valence-band top, and states are counted down to −17 eV. A shell may have gaps between its marks, so its centre is a mean and needn't be a level. Weight in a distant band can pull a mark far out, and the centre too.", "The shares of the highest filled and the lowest empty state are means over any states that are degenerate with them. Those within 0.3 eV can differ, since a flatter band nearby can outweigh that state.", "These states are calculated without spin–orbit coupling, which would split I 5p.", "The remaining notes are on the crystal's structure and ground state.", "A real form can lie above another if it is made at high pressure or temperature. DFT can also misrank two forms, as r²SCAN puts rutile above anatase, and hcp Co above bcc.", "The gap of a halide in r²SCAN+rVV10 is typically 25 to 35% too narrow, by our tests."], "caution": "Some of these results are doubtful; see the notes after them.", "values": {"filled_shells": {"K 3p": {"electrons_per_atom": 6.0, "centre_eV": -13.17, "lower_mark_eV": -13.3, "upper_mark_eV": -13.1}, "I 5p": {"electrons_per_atom": 5.7, "centre_eV": -1.18, "lower_mark_eV": -2.0, "upper_mark_eV": -0.3}}, "shares_within_0.3_eV_of_the_valence_band_top_percent": {"I 5p": 99, "the rest": 1}, "shares_within_0.3_eV_of_the_conduction_band_bottom_percent": {"I 5p": 3, "the rest": 97}, "shares_of_the_highest_filled_state_percent": {"I 5p": 100}, "shares_of_the_lowest_empty_state_percent": {"the rest": 100}}, "structure": {"cell": {"a": 4.238}, "sites": [["K", "1a", 0, 0, 0], ["I", "1b", 0.5, 0.5, 0.5]], "relaxed_in": "r²SCAN+rVV10", "starting_structure": "a calculated one from the Materials Project"}, "ground_state": {"method": "r²SCAN+rVV10", "program": "our DFT code", "energy_above_hull_meV_per_atom": 41, "magnetic_order": "none"}, "notes_on_the_results": {"notes": ["The highest energy at which K 3p holds most of the states is −13.09 eV, and the next band begins 1.50 eV above that.", "The rest of the states lies in shells that aren't named, such as most elements' outer s, or in no orbital, as between the atoms. At the conduction-band bottom it is so large that the named shells are a poor description. Most metals' empty p shells aren't projected on, so their neighbours' counts and shares take in part of that weight.", "The remaining notes are on the crystal's structure and ground state.", "The crystal lies 41 meV per atom above another structure of this formula, a measured one (COD 9008654) in space group Fm-3m."]}, "run_times": {"this_property": ["Our DFT code, r²SCAN+rVV10 single point with density of states (2 atoms, 6×6×6 k-mesh, 13×13×13 k-mesh for the density of states): 4 s on 4 vCPUs (AMD EPYC)."]}}